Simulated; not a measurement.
{"formula": "Ir4SiP", "space_group": "P4/mmm", "property": "orbital make-up of the electronic states", "method": {"name": "r²SCAN, with Löwdin's projections of the states", "program": "our DFT code", "known_error": "In our tests on 61 crystals, our DFT code and VASP agreed within 0.05 eV on a centre and 1 point on a share nine times in ten, but another choice of orbitals often changes a share by 10 to 60% of itself, and typically moves a centre by 0.1 eV, or by 0.3 for an early metal's d and 0.7 for a metal's p."}, "notes": ["Our DFT code projects the states on free atoms' orbitals, made orthogonal by Löwdin's method, and our own script averages over energy, so counts and shares are approximate.", "A shell's centre is the mean energy of the middle 80% of its filled states, over all its element's atoms, and its marks are the means around their 10% and 90% points. Its count includes its share of the bonds, so a formally empty shell has one too.", "Energies are from the Fermi level, and states are counted down to −12 eV, or −17 for Si 3p and P 3p. A shell may have gaps between its marks, so its centre is a mean and needn't be a level. Weight in a distant band can pull a mark far out, and the centre too.", "Densities of states are of both spins, and are converged to about 5%, except beside narrow peaks and in dips. Those at the Fermi level are averaged over about 0.1 eV, so beside a steep edge they take in its tail.", "The rest of the states lies in shells that aren't named, such as most elements' outer s, or in no orbital, as between the atoms. Most metals' empty p shells aren't projected on, so their neighbours' counts and shares take in part of that weight.", "These states are calculated without spin–orbit coupling, which would split Ir 5d."], "values": {"filled_shells": {"Ir 5d": {"electrons_per_atom": 8.0, "centre_eV": -3.1, "lower_mark_eV": -6.3, "upper_mark_eV": -0.7}, "Si 3p": {"electrons_per_atom": 2.8, "centre_eV": -5.1, "lower_mark_eV": -7.4, "upper_mark_eV": -2.1}, "P 3p": {"electrons_per_atom": 3.3, "centre_eV": -6.42, "lower_mark_eV": -7.9, "upper_mark_eV": -2.8}}, "states_at_the_fermi_level_per_eV_per_atom": 0.59, "mean_states_per_eV_per_atom_in_ranges_from_the_fermi_level": {"−1.5 to 0 eV": 0.93, "−0.3 to 0 eV": 0.72, "0 to 0.3 eV": 0.41, "0 to 1.5 eV": 0.24}, "shares_at_the_fermi_level_percent": {"Ir 5d": 79, "Si 3p": 6, "P 3p": 4, "the rest": 11}, "states_at_the_fermi_level_per_eV_per_atom_of_its_element": {"Ir 5d": 0.7, "Si 3p": 0.21, "P 3p": 0.14}}, "structure": {"cell": {"a": 3.942, "c": 5.582}, "sites": [["Ir", "4i", 0, 0.5, 0.2533], ["Si", "1a", 0, 0, 0], ["P", "1d", 0.5, 0.5, 0.5]], "relaxed_in": "r²SCAN", "starting_structure": "a calculated one from the Open Quantum Materials Database"}, "ground_state": {"method": "r²SCAN", "program": "our DFT code", "energy_above_hull_meV_per_atom": 0, "magnetic_order": "none"}, "notes_on_the_results": {"notes": ["Within 1.5 eV of the Fermi level the density of states, per eV and atom and averaged over about 0.1 eV, is highest (1.19) at −0.75 eV. It stays above half of that from −2.83 to −0.03 eV, which reaches beyond those 1.5 eV. Within 1.5 eV of the Fermi level it is lowest (0.14) at the upper end of that range."]}, "run_times": {"this_property": ["Our DFT code, r²SCAN single point with density of states (6 atoms, 567 k-points, 3,468-point k-mesh for the density of states): 21 s on 4 vCPUs (AMD EPYC)."]}}